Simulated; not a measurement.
{"material": "amorphous Si₅₈Al₄₂ oxynitride with 55% N", "nominal_atomic_percent": {"Al": 17.47, "N": 32.12, "O": 26.28, "Si": 24.13}, "how_its_cells_were_made": "The learned potential PET-MAD-S 1.6 cooled 6 melts of about 99 atoms (starting temperature 3800 to 4400 K) at 83 to 97 K/ps, with its pressure corrected to DFT's, to 45% of their starting temperature, and then to 300 K in a few ps. VASP, in r²SCAN+rVV10 without spin, then relaxed each glass's atoms and volume at 0 K. Springs kept the hot anions from pairing. So fast a quench leaves more disorder than a real glass has, and the composition may really crystallise or unmix.", "cell": "Number 2 of 6. One cell's values scatter about the glass's.", "atoms_in_the_cell": {"Al": 18, "N": 32, "O": 27, "Si": 24}, "structure": {"method": "A learned potential's quench, last relaxed in r²SCAN+rVV10 by our DFT code.", "cubic_cell_side_angstrom": 10.449, "positions_angstrom": {"Al": [[9.23, 1.69, 9.67], [3.7, 4.37, 6.01], [6.51, 6.51, 1.14], [2.81, 5.9, 0.56], [2.96, 6.8, 8.04], [5.18, 1.83, 6.61], [9.6, 4.09, 4.2], [2.54, 7.37, 5.53], [1.76, 0.89, 10.45], [5.19, 9.6, 8.31], [2.52, 7.74, 2.98], [8.05, 6.91, 9.27], [0.16, 1.52, 2.17], [5.41, 1.6, 1.93], [1.65, 3.07, 4.04], [8.36, 4.51, 0.16], [0.91, 4.95, 6.51], [1.36, 8.08, 0.02]], "N": [[2.47, 8.44, 7.13], [5.65, 3.26, 2.69], [1.49, 0.91, 7.32], [7.59, 4.44, 7.02], [8.11, 8.83, 2.03], [8.25, 3.13, 9.4], [5.44, 3.45, 8.58], [1.53, 9.7, 9.59], [1.71, 6.39, 9.47], [7.78, 4.11, 4.34], [0.96, 3.91, 8.12], [6.06, 8.51, 4.06], [2.9, 7.68, 1.13], [4.82, 6.34, 8.11], [0.28, 3.25, 2.79], [2.59, 5.76, 6.5], [7.88, 10.14, 5.56], [6.79, 5.6, 9.94], [5.64, 8.13, 1.24], [8.97, 8.38, 9.83], [5.9, 6.04, 5.54], [2.81, 2.12, 9.5], [10.25, 4.72, 0.34], [3.93, 1.54, 3.19], [7.61, 7.09, 7.5], [9.42, 0.42, 3.07], [9.85, 5.96, 5.89], [1.32, 7.26, 4.24], [6.56, 0.29, 2.41], [6.22, 5.9, 2.82], [8.99, 0.43, 8.3], [5.29, 3.37, 5.5]], "O": [[8.36, 6.5, 0.96], [9.17, 8.1, 4.27], [2.8, 9.39, 3.52], [0.16, 1.68, 0.3], [8.38, 0.43, 0.32], [0.1, 9.9, 5.45], [5.58, 8.62, 6.73], [9.49, 5.77, 8.57], [4.17, 8.79, 9.45], [5.31, 1.73, 0.22], [7.06, 1.87, 7.12], [4.77, 0.91, 8.14], [1.47, 1.44, 4.58], [9.97, 5.62, 3.19], [3.85, 7.03, 4.12], [0.23, 7.93, 1.36], [3.21, 2.88, 6.9], [9.6, 1.73, 6.06], [8.0, 3.94, 1.74], [6.72, 9.58, 9.03], [0.62, 3.83, 5.23], [3.2, 3.89, 4.27], [4.2, 5.07, 10.43], [5.27, 0.41, 5.6], [1.74, 0.76, 1.82], [1.94, 5.22, 1.89], [3.9, 10.19, 1.27]], "Si": [[7.17, 3.24, 8.17], [0.61, 0.94, 5.83], [4.53, 2.12, 9.36], [2.04, 2.52, 8.02], [9.24, 9.73, 4.46], [5.99, 6.96, 7.02], [8.24, 9.81, 9.38], [6.69, 4.44, 5.56], [6.93, 4.31, 2.86], [6.44, 9.02, 2.44], [1.83, 9.76, 7.95], [3.08, 0.23, 2.66], [5.51, 6.84, 4.05], [10.2, 6.85, 4.41], [6.23, 9.59, 5.37], [0.4, 4.74, 1.91], [4.19, 8.7, 0.62], [8.65, 5.83, 7.07], [4.54, 2.95, 3.87], [8.39, 0.86, 6.77], [5.3, 5.12, 9.24], [9.11, 7.95, 1.04], [0.49, 5.1, 9.3], [8.17, 0.07, 1.96]]}}, "density": {"method": "The volume that VASP's r²SCAN+rVV10 gave after the learned potential's quench.", "known_error": "It was 4% from the measured density (root mean square) in 45 oxide glasses and dense films.", "g_per_cm3": 2.97}, "thermal_conductivity": {"method": "Calculated by the harmonic theory of Allen and Feldman, in r²SCAN+rVV10 without spin, by our plane-wave PAW DFT code. That relaxed the cell's atoms again at its volume, to 0.003 eV/Å, and found its force constants by perturbation theory, at 500 eV and Γ. They were interpolated to 4×4×4 wavevectors, with the long-ranged forces of the Born charges. A mode's diffusivity sums its couplings to the others by the heat flux, and we gave that sum's delta function a Gaussian's standard deviation of 1.7 meV, which is four spacings of the lower half of the modes. The modes have Bose–Einstein statistics, and the structure is frozen at every temperature. Anharmonicity, the long free paths of sound waves, any electrons' heat and a film's interfaces are left out.", "known_error": "It usually reads low, and it failed its check on films. For about 55 bulk oxide glasses at room temperature, it gave a median 0.8 of the measured value, and 0.65 to 1.1 for eight in ten. About a quarter of those were measured as diffusivities, which we multiplied by our own heat capacities. For 19 oxide and nitride films the median was 0.8 too, but that range was 0.5 to 1.6, and it predicted the changes between one laboratory's films no better than assuming none. In–Zn and In–Ga–Zn oxides read 0.45 to 0.75, and no oxide of Hf or Zr could be checked. Other temperatures are nearly unchecked, and the cold values can be much lower still, as Si₃N₄'s was at 100 K.", "cautions": ["Some of these results are doubtful; see the notes after them."], "at_300_k_w_per_m_k": 1.3, "along_x_y_and_z_at_300_k_w_per_m_k": [1.24, 1.25, 1.42], "by_temperature_w_per_m_k": {"100 K": 0.502, "150 K": 0.793, "200 K": 1.02, "250 K": 1.18, "300 K": 1.3, "400 K": 1.47, "500 K": 1.57, "600 K": 1.63}, "notes_on_the_results": {"cautions": ["In this cell, halving or doubling the Gaussian changes the value at 100 K by 11%."]}}, "dielectric_response": {"method": "Perturbation theory in r²SCAN+rVV10 by our DFT code, on a shifted 2×2×2 mesh, with the ions' part from the harmonic modes at Γ. One soft mode can dominate that part in a cell.", "known_error": "These weren't themselves checked against measurements. In 356 oxide cells both constants were a median 2% above those of a method in VASP, whose static constant erred by about 25% against measured oxides. That one was 1.6 to 1.8 times too high for five of nine films with much La or Zr, and only 0.4 to 0.6 of the four highest measured constants, those of Nb₂O₅, SrTa₂O₆, LaLuO₃ and a bismuth borate.", "electronic_dielectric_constant": 3.39, "static_dielectric_constant": 8.18, "mean_born_charges_e": {"Al": 2.8, "N": -2.29, "O": -1.98, "Si": 3.18}}, "run_times": ["r²SCAN+rVV10 relaxation, perturbation theory with a field and Allen–Feldman sums in our DFT code (101 atoms): 351 s on 16 vCPUs (AMD EPYC)."]}